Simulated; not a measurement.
{"formula": "Zr3Mn", "space_group": "Immm", "property": "electric field gradients and quadrupole couplings", "method": {"name": "r²SCAN", "program": "dft", "known_error": "In our tests on 74 crystals, none a known magnet or with a U, 83 quadrupole couplings lay typically 10% from the measured ones, but small ones can be far off, and in four salts with nearly degenerate d orbitals Fe's Mössbauer splittings were mostly 1.6 to 3 times too large."}, "notes": ["The gradients are for atoms at rest. Vzz is the tensor's principal value of largest size. A coupling is the size of eQVzz/h, for the isotope's tabulated quadrupole moment Q (Stone, IAEA, INDC(NDS)-0833, 2021). A site's number counts its element's sites in the structure's order.", "The gradients are those of the magnetic state, whose order, uneven filling of the orbitals or slight distortion can give a site a gradient or an asymmetry that the structure's symmetry forbids. Where it makes a site's atoms differ, the largest is given. An NQR line leaves out the hyperfine field of that order, which would split it.", "The remaining notes are on the crystal's structure and ground state.", "r²SCAN can give a metal moments that are too large, or that the real one lacks, and can choose the wrong order."], "caution": "Some of these results are doubtful; see the notes after them.", "values": {"sites": {"Zr1": {"Vzz_1e21_V_per_m2": 0.83, "asymmetry": 0.81, "isotope": "91Zr", "quadrupole_coupling_size_MHz": 3.53, "highest_NQR_line_MHz": 0.965}, "Zr2": {"Vzz_1e21_V_per_m2": -2.07, "asymmetry": 0.47, "isotope": "91Zr", "quadrupole_coupling_size_MHz": 8.8, "highest_NQR_line_MHz": 2.54}, "Mn": {"Vzz_1e21_V_per_m2": 0.75, "asymmetry": 0.6, "Vzz_axis": "along c", "isotope": "55Mn", "quadrupole_coupling_size_MHz": 6.02, "highest_NQR_line_MHz": 1.7}}}, "structure": {"cell": {"a": 4.271, "b": 4.402, "c": 9.102}, "sites": [["Zr", "2a", 0, 0, 0], ["Zr", "4j", 0.5, 0, 0.2552], ["Mn", "2c", 0.5, 0.5, 0]], "relaxed_in": "r²SCAN", "starting_structure": "a guess, made by putting other elements into a known structure and scaling its cell"}, "ground_state": {"method": "r²SCAN", "program": "dft", "energy_above_hull_meV_per_atom": 107, "magnetic_order": "antiferromagnetic"}, "notes_on_the_results": {"notes": ["By Löwdin's projections, Mn's d orbitals hold 5.40 electrons, and dxy + dx²−y² − (dxz + dyz)/2 − dz² is −0.05, with z along the axis of Vzz. These counts move charge from anions to cations, so they compare only between sites with like neighbours, and to about 0.03 electron. A positive imbalance makes Vzz more positive, but uneven p orbitals, which aren't counted, often outweigh it.", "At Zr1 and Zr2, a coarser mesh of k-points may change the gradient by up to a quarter, or by 0.04 × 10²¹ V/m² where it is small.", "Where the asymmetry is near 1, Vzz's sign and axis say little.", "The remaining notes are on the crystal's structure and ground state.", "The crystal's relaxation moved far from the starting structure.", "Another structure of this formula, one built by analogy with a form of Zr₃Fe, in space group Cmcm, lies 29 meV per atom below the crystal.", "Against the structure on which the magnetic orders were first compared, the lowest one's relaxation strains the crystal by up to 15.5% and shifts atoms by up to 0.09 Å."]}, "run_times": {"this_property": ["r²SCAN single point with electric field gradients, 2 runs (8 atoms, spin-polarised): 19 s (1,100 k-points) and 63 s (2,310 k-points) on 16 vCPUs.", "r²SCAN single point (8 atoms, 512 k-points, spin-polarised): 31 s on 16 vCPUs (Intel Xeon).", "Together these used 30 vCPU-minutes."]}}